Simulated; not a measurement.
{"formula": "BaCaSi4", "space_group": "Pbam", "property": "Bader charges", "method": {"name": "r²SCAN, with Bader's analysis of the density", "program": "our DFT code", "known_error": "In our tests on over 100 crystals, our DFT code's and VASP's mean charges of an element differed by 0.01 e in the median, and by about 0.3 e at most, in perchlorates, where our DFT code's match a calculation with all the electrons."}, "notes": ["Sites are numbered by element in the order of the structure's list, and are given only where an element's atoms differ by 0.05 e or more.", "A Bader charge is not an oxidation state: in a salt it's usually smaller, and in an alloy it also counts how the atoms share the space.", "Our own script averages the atoms' charges, and gives any maximum of the density on a bond between two like atoms of a non-metal or metalloid to those atoms.", "Electrons between the atoms, as in an electride, count as an atom's unless the density has a maximum there."], "structure": {"cell": {"a": 8.029, "b": 15.123, "c": 4.693}, "sites": [["Ba", "4g", 0.1172, 0.1486, 0], ["Ca", "4g", 0.1263, 0.4109, 0], ["Si", "4h", 0.0377, 0.6957, 0.5], ["Si", "4h", 0.1226, 0.5448, 0.5], ["Si", "4h", 0.128, 0.9571, 0.5], ["Si", "4h", 0.2372, 0.8083, 0.5]], "relaxed_in": "r²SCAN", "starting_structure": "a calculated one from the Alexandria database"}, "values": {"mean_charges_e": {"Ba": 1.23, "Ca": 1.31, "Si": -0.63}, "charges_of_unlike_sites_e": {"Si1": -0.58, "Si2": -0.77, "Si3": -0.57, "Si4": -0.62}, "mean_basin_volumes_Å3": {"Ba": 28.1, "Ca": 14.2, "Si": 25.0}}, "ground_state": {"method": "r²SCAN", "program": "our DFT code", "energy_above_hull_meV_per_atom": 102, "magnetic_order": "none"}, "run_times": {"this_property": ["Our DFT code, r²SCAN single point with Bader charges (24 atoms, 160 k-points): 21 s on 16 vCPUs (AMD EPYC)."]}}